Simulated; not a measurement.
{"formula": "Cr5Si3B", "space_group": "P6_3/mcm", "property": "surface energy and work function", "of": {"face": "(1 0 -1 1)", "terminations": ["Cr2B, with CrSi at 0.59 Å beneath it as cut", "CrSi, with CrSi at 0.34 Å and CrSi at 0.68 Å beneath it as cut"]}, "method": {"name": "r²SCAN on a slab", "program": "dft", "known_error": "In our r²SCAN tests on four faces of Fe and Ni, work functions were 0.25 to 1.0 eV too low, and Fe's mean surface energy matched measurement; other magnets' are untested."}, "notes": ["The surface stress is rough: in our test on one face of a metal, it went from 0.8 to 1.9 N/m with the mesh and the thickness.", "The moments are sizes, for each element's outermost atoms, however deep those lie. Each is within a sphere whose radius is about 0.4 of its atom's shortest bond, so a change in that bond at the face changes the value by that alone.", "The slab's two sides differ, so its energy and stress are their means, and any pair of numbers is in the order of the terminations.", "The slab is bare and stoichiometric. A learned potential (PET-OMat) chose its cut and starting positions, from which r²SCAN relaxed it, with its middle held. A reconstruction may have been missed, and no other thickness was tried.", "The remaining notes are on the crystal's structure and ground state.", "r²SCAN puts the magnetic metals Cr, Fe and Co too low in energy beside many of their compounds, so one that has been made can seem unstable, most of all where that element is among its competing phases.", "r²SCAN can give a metal moments that are too large, or that the real one lacks, and can choose the wrong order."], "caution": "Some of these results are doubtful; see the notes after them.", "values": {"mean_surface_energy_J_per_m2": 2.33, "work_function_eV": [4.14, 4.39], "mean_tensile_surface_stress_averaged_over_directions_N_per_m": 1.5, "outer_atoms_move_out_from_slab_middle_A": [{"Cr": {"least": -0.11, "greatest": 0.25}, "B": -0.27}, {"Cr": 0.08, "Si": -0.1}], "moment_within_spheres_of_topmost_atoms_μB": [{"Cr": 3.02}, {"Cr": 2.75}], "their_moment_within_spheres_in_the_crystal_μB": [{"Cr": 1.18}, {"Cr": 0.78}]}, "structure": {"cell": {"a": 6.982, "c": 4.711}, "sites": [["Cr", "4d", "1/3", "2/3", 0], ["Cr", "6g", 0.2469, 0, 0.25], ["Si", "6g", 0.5986, 0, 0.25], ["B", "2b", 0, 0, 0]], "relaxed_in": "r²SCAN", "starting_structure": "a calculated one from the Materials Project", "slab": {"atoms": 54, "thickness_A": 11.1, "surface_cell": {"a": 6.98, "b": 8.42, "gamma": 65.5}}}, "ground_state": {"method": "r²SCAN", "program": "dft", "energy_above_hull_meV_per_atom": 35, "magnetic_order": "ferromagnetic"}, "notes_on_the_results": {"notes": ["Relaxing forms new B–B bonds of 1.78 Å in place of severed ones.", "The slab was started in the crystal's magnetic order, and no other was tried, but the spins of some Cr atoms near a face turned over.", "The cut breaks 33.6 Cr–Cr (2.36 to 2.99 Å), 31.8 Cr–Si (2.43 to 2.59 Å) and 5.6 Cr–B (2.09 Å) bonds per nm², besides 1.9 B–B (2.36 Å) contacts, for the two new faces together."]}, "run_times": {"this_property": ["The learned potential PET-OMat, first guess at the structure, which DFT may not use (18 atoms): 10 s on 4 vCPUs (AMD EPYC).", "The learned potential PET-OMat, screening and relaxations of candidate slabs, 4 runs: from 40 s (at most 96 atoms, 1 face) to 3.0 min (at most 96 atoms, 9 faces) on 16 vCPUs (AMD EPYC), summing to 6.0 min.", "r²SCAN relaxation in a fixed cell, 4 runs (spin-polarised, cell with vacuum): from 89 s (36 atoms, 48 k-points, 5 steps) to 19 min (54 atoms, 30 k-points, 16 steps) on 16 vCPUs (AMD EPYC), summing to 24 min.", "r²SCAN single point, 7 runs (spin-polarised): from 21 s (18 atoms, 896 k-points) to 7.5 min (54 atoms, 56 k-points, cell with vacuum) on 16 vCPUs (AMD EPYC), summing to 15 min.", "Together these used 12 vCPU-hours.", "These runs were for 4 cuts of its faces together."]}}